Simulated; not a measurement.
{"formula": "La3CoAl3Sn2", "space_group": "P-62m", "property": "electric field gradients and quadrupole couplings", "method": {"name": "r²SCAN", "program": "dft", "known_error": "In our tests on 74 crystals, none a known magnet or with a U, 83 quadrupole couplings lay typically 10% from the measured ones, but small ones can be far off, and in four salts with nearly degenerate d orbitals Fe's Mössbauer splittings were mostly 1.6 to 3 times too large."}, "notes": ["The gradients are for atoms at rest. Vzz is the tensor's principal value of largest size. A coupling is the size of eQVzz/h, for the isotope's tabulated quadrupole moment Q (Stone, IAEA, INDC(NDS)-0833, 2021).", "Spin–orbit coupling is left out, which can move the gradients at and beside Sn. In our tests it moved some heavy elements' by next to nothing, and Bi's in Bi₂Se₃ by over half.", "The remaining notes are on the crystal's structure and ground state.", "r²SCAN puts the magnetic metals Cr, Fe and Co too low in energy beside many of their compounds, so one that has been made can seem unstable, most of all where that element is among its competing phases.", "r²SCAN can give a metal moments that are too large, or that the real one lacks, and can choose the wrong order."], "caution": "Some of these results are doubtful; see the notes after them.", "values": {"sites": {"La": {"Vzz_1e21_V_per_m2": -4.73, "asymmetry": 0.83, "isotope": "139La", "quadrupole_coupling_size_MHz": 23.6, "highest_NQR_line_MHz": 4.67}, "Co": {"Vzz_1e21_V_per_m2": 4.11, "asymmetry": 0.03, "isotope": "59Co", "quadrupole_coupling_size_MHz": 41.7, "highest_NQR_line_MHz": 8.94}, "Al": {"Vzz_1e21_V_per_m2": -2.13, "asymmetry": 0.32, "Vzz_axis": "along c", "isotope": "27Al", "quadrupole_coupling_size_MHz": 7.54, "highest_NQR_line_MHz": 2.22}, "Sn": {"Vzz_1e21_V_per_m2": -19.3, "asymmetry": 0.05}}}, "structure": {"cell": {"a": 7.535, "c": 4.501}, "sites": [["La", "3f", 0.3832, 0, 0], ["Co", "1a", 0, 0, 0], ["Al", "3g", 0.7888, 0, 0.5], ["Sn", "2d", "1/3", "2/3", 0.5]], "relaxed_in": "r²SCAN", "starting_structure": "a calculated one from the Alexandria database"}, "ground_state": {"method": "r²SCAN", "program": "dft", "energy_above_hull_meV_per_atom": 121, "magnetic_order": "antiferromagnetic"}, "notes_on_the_results": {"notes": ["By Löwdin's projections, Al's p orbital along the axis of Vzz holds 0.86 electrons, and the two across it 0.67 each on average. These counts move charge from anions to cations, so they compare only between sites with like neighbours, and to about 0.03 electron. In our tests an imbalance of under 0.2 electron followed the gradient poorly.", "At La, Co and Sn, a coarser mesh of k-points may change the gradient by up to a quarter, or by 0.04 × 10²¹ V/m² where it is small.", "The gradients are those of the magnetic state, whose order, uneven filling of the orbitals or slight distortion can give a site a gradient or an asymmetry that the structure's symmetry forbids. Where it makes a site's atoms differ, the largest is given. Vzz runs from −2.13 to −1.91 at Al and from −4.73 to −4.55 at La. An NQR line leaves out the hyperfine field of that order, which would split it.", "Where the asymmetry is near 1, Vzz's sign and axis say little.", "The remaining notes are on the crystal's structure and ground state.", "In its magnetic order, a distortion shifts atoms by up to 0.06 Å, which is averaged out in the structure that is given."]}, "run_times": {"this_property": ["r²SCAN single point with electric field gradients, 2 runs (36 atoms, spin-polarised): 4.6 min (72 k-points) and 8.1 min (128 k-points) on 16 vCPUs (Intel Xeon).", "r²SCAN single point (36 atoms, 144 k-points, spin-polarised): 9.6 min on 16 vCPUs (Intel Xeon).", "Together these used 6.0 vCPU-hours."]}}